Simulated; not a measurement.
{"formula": "Ta2Nb10InSn3", "space_group": "Pmmm", "property": "optical response and colour of a metal", "method": {"name": "r²SCAN", "program": "dft", "known_error": "In our tests on 21 metals, its reflectance near 633 nm missed the measured one by 4 percentage points in the median, but by 19 to 28 in copper, TiN and AuAl₂, and in an earlier test by 38 in VN."}, "notes": ["The spectrum is that of independent particles, without local fields or spin–orbit coupling. The free electrons' damping isn't calculated, but taken as 0.1 eV. The transitions between bands are smeared by 0.1 eV, and their lifetimes, which would smooth peaks and dips, are left out.", "A reflectance is a flat surface's at normal incidence, and the colour is that of its mirror reflection in daylight. They and ε are means over polarisations. The film is free-standing and has that mean ε, and the sunlight is AM1.5G. The sphere is far smaller than the wavelength, and a value for a range is a mean over photon energy.", "The lowest plasmon is taken as the first energy at which ε₁ rises through zero with an ε₂ under 2, or under 5 if that zero is sharp. The strongest peak of energy loss can lie far higher. Over 8 eV ε₁ often grazes zero, so the plasmon can be many eV wide, and another zero could have counted. Its energy hasn't been tested against measurement."], "values": {"unscreened_plasma_energy_of_free_electrons_eV": 3.12, "least_unscreened_plasma_energy_over_polarisations_eV": 3.04, "polarisation_of_plasmon_and_onset": "none, as they are those of the mean ε", "lowest_plasmon_eV": 19.19, "interband_onset_eV": null, "reflectance_percent": {"450 nm": 54, "550 nm": 55, "633 nm": 57, "650 nm": 58}, "permittivity_at_633_nm": {"ε1": 0.53, "ε2": 26}, "interband_ε2": {"0.5 eV": 87, "0.75 eV": 51, "1 eV": 32, "1.25 eV": 32, "1.5 eV": 30, "2 eV": 25, "3 eV": 20, "5 eV": 9.8}, "colour_CIELAB": {"L*": 79, "a*": 1, "b*": 1, "C*": 2}, "sunlight_absorbed_by_an_opaque_piece_percent": 40, "daylight_through_a_10_nm_film_percent": 19, "width_of_hyperbolic_range_eV": 0.0, "absorption_of_a_small_sphere_in_water_um2_per_um3": {"400 to 700 nm": 11, "700 to 1350 nm": 4.6}, "mean_interband_ε2_from_800_to_2500_nm": 42}, "structure": {"cell": {"a": 5.286, "b": 5.371, "c": 10.516}, "sites": [["Ta", "2m", 0, 0.2504, 0], ["Nb", "2n", 0, 0.2513, 0.5], ["Nb", "2s", 0.5, 0, 0.1238], ["Nb", "2s", 0.5, 0, 0.3782], ["Nb", "4x", 0.2408, 0.5, 0.2483], ["In", "1h", 0.5, 0.5, 0.5], ["Sn", "1f", 0.5, 0.5, 0], ["Sn", "2q", 0, 0, 0.25]], "relaxed_in": "r²SCAN", "starting_structure": "a calculated one, made by putting other elements into a structure from the Materials Project or the Crystallography Open Database and relaxing it with the learned potential PET-OMat"}, "ground_state": {"method": "r²SCAN", "program": "dft", "energy_above_hull_meV_per_atom": 33, "magnetic_order": "none"}, "notes_on_the_results": {"notes": ["The free electrons' plasma energy is 3.12 eV (3.0 along a, 3.1 along b and 3.2 along c). The mean ε₁ first rises through zero at 1.14 eV, but with an ε₂ of 33 that is too damped to count as a plasmon. The lowest zero that is sharp, or has little loss, is the plasmon at 19.19 eV.", "The mean ε₂ of the transitions between bands is already over 1 at 0.3 eV, the lowest energy that is looked at, so no onset is given. A clear window, in which it stays under 1 just above the plasmon, is looked for only where the plasmon lies under 5 eV.", "At 633 nm, by axis, ε is −0.36 + 28i along a, 3.6 + 22i along b and −1.6 + 28i along c. Depending on the polarisation, it reflects 59% along a, 53% along b and 60% along c, a contrast of 7 points.", "The absorption of a small sphere of it in water has no strong, clear peak between 0.5 and 5 eV, but rises to 54 μm² per μm³ by 5 eV. The sphere's plasmon needs ε₁ near −3.5 and a small ε₂.", "From 1.10 eV to 1.63 eV, ε₁ is negative for one polarisation and positive for another, and that is the widest of several such stretches. But to count as hyperbolic it has to be larger in size than ε₂ in both, and no such range is 0.05 eV wide. Within that stretch it comes nearest at 1.48 eV, where ε is 2.5 + 32i along a, −4.3 + 26i along b and 5.3 + 33i along c."]}, "run_times": {"this_property": ["r²SCAN single point with independent-particle optics (16 atoms, 196 k-points, 98-point k-mesh for the optics, 255 bands, k·p interpolation between the k-points): 4.3 min on 4 vCPUs (AMD EPYC)."]}}